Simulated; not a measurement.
{"material": "amorphous B₂₉N₂₅H₂₃Si₂₃ at 1.845 g/cm³", "nominal_atomic_percent": {"B": 29.0, "H": 23.0, "N": 25.0, "Si": 23.0}, "how_its_cells_were_made": "Learned potentials (NEPs) cooled 6 melts of about 118 atoms (starting temperature 2900 to 3500 K) at 6.7 to 100 K/ps, at the stated density. Of several coolings of each, the amorphous one of lowest energy was annealed by the learned potential PET-MAD. The amorphous ones were 2 from NEP89 and 3 from the NEP fitted to PBEsol. VASP, in r²SCAN+rVV10 without spin, then relaxed each glass's atoms at 0 K. Springs hindered gas molecules from forming while it was hot. The density is an input. So fast a quench leaves far more dangling bonds than a real film has, and the composition may really crystallise or unmix.", "remarks": ["Some of these results are doubtful; see the notes after them."], "cell": "Number 4 of 5. One cell's values scatter about the glass's.", "atoms_in_the_cell": {"B": 35, "H": 27, "N": 30, "Si": 27}, "structure": {"method": "A learned potential's quench, last relaxed in r²SCAN+rVV10 by our DFT code.", "cubic_cell_side_angstrom": 11.255, "positions_angstrom": {"B": [[2.39, 0.07, 4.41], [4.61, 5.24, 4.62], [8.69, 11.23, 3.38], [2.89, 4.68, 7.4], [5.05, 3.9, 5.68], [3.98, 6.6, 5.55], [9.56, 0.29, 5.67], [1.88, 0.06, 9.01], [5.36, 5.63, 6.19], [10.81, 8.61, 6.26], [8.08, 3.02, 0.86], [4.33, 0.47, 9.4], [7.19, 0.06, 5.35], [3.83, 0.04, 2.48], [4.0, 6.06, 7.24], [6.63, 11.02, 9.77], [6.25, 0.19, 2.93], [3.53, 3.31, 6.46], [3.53, 3.84, 4.75], [2.89, 5.5, 4.69], [5.75, 0.17, 7.38], [4.65, 4.41, 7.33], [7.85, 3.4, 7.74], [5.29, 0.31, 0.54], [2.2, 4.33, 5.8], [7.71, 4.5, 10.08], [10.94, 9.95, 8.53], [1.44, 10.77, 2.0], [8.45, 2.17, 9.8], [0.49, 10.58, 10.88], [10.27, 10.58, 1.53], [2.48, 6.02, 6.32], [2.87, 0.03, 0.09], [4.77, 0.2, 4.9], [10.9, 7.59, 3.96]], "H": [[9.98, 0.92, 9.37], [3.91, 2.69, 2.02], [2.26, 4.46, 8.39], [0.21, 2.34, 6.35], [5.96, 3.17, 5.43], [6.12, 6.93, 10.44], [5.27, 4.04, 8.28], [10.53, 0.65, 6.41], [11.05, 6.51, 4.42], [10.73, 7.74, 2.78], [10.63, 4.35, 8.74], [10.09, 4.87, 1.06], [6.9, 8.7, 7.43], [3.58, 7.88, 9.76], [4.2, 6.85, 8.1], [0.16, 8.04, 9.72], [3.37, 3.04, 3.89], [4.71, 7.48, 2.53], [7.1, 2.61, 7.25], [5.52, 4.66, 10.52], [1.57, 6.77, 6.54], [4.15, 7.73, 5.21], [7.68, 5.05, 0.85], [7.99, 8.35, 3.02], [2.24, 5.95, 3.76], [5.34, 5.41, 3.52], [6.81, 2.58, 3.6]], "N": [[4.94, 0.09, 3.44], [0.13, 10.39, 2.42], [9.14, 1.24, 8.89], [8.35, 0.09, 6.3], [7.37, 0.08, 3.89], [5.44, 0.32, 10.34], [9.79, 0.03, 4.32], [9.51, 9.88, 8.76], [3.44, 0.44, 5.33], [1.58, 10.9, 0.56], [1.89, 0.58, 7.64], [6.79, 10.98, 8.33], [6.71, 6.25, 6.33], [10.95, 8.74, 4.81], [6.39, 0.4, 1.49], [0.69, 10.57, 9.44], [5.88, 0.12, 5.89], [1.1, 11.08, 4.97], [0.11, 9.63, 7.15], [8.99, 11.05, 1.97], [8.35, 1.91, 11.25], [2.99, 0.29, 9.92], [7.96, 3.39, 9.22], [8.61, 4.29, 6.95], [2.5, 11.1, 2.98], [10.42, 10.35, 0.12], [4.54, 0.64, 7.96], [3.97, 0.13, 1.04], [7.83, 4.26, 0.23], [7.69, 10.58, 10.66]], "Si": [[7.35, 6.47, 9.7], [8.56, 5.25, 3.54], [5.65, 6.4, 2.12], [9.1, 9.64, 10.43], [7.96, 7.1, 2.2], [1.67, 7.47, 1.15], [1.36, 5.41, 10.51], [9.67, 7.04, 6.92], [8.18, 5.56, 5.78], [7.4, 7.3, 7.54], [8.0, 3.13, 2.91], [0.86, 11.04, 6.6], [10.24, 4.84, 7.39], [0.29, 3.72, 5.77], [3.21, 3.71, 1.21], [4.65, 5.25, 0.3], [11.14, 7.1, 10.87], [11.14, 10.31, 4.07], [11.12, 4.04, 1.74], [7.92, 0.39, 0.73], [8.46, 11.15, 8.04], [3.17, 6.84, 10.74], [3.33, 1.32, 6.87], [1.73, 5.29, 1.99], [1.25, 3.19, 11.24], [10.18, 3.55, 3.79], [8.86, 7.45, 11.21]]}}, "density": {"method": "It's an input.", "g_per_cm3": 1.85}, "pressure": {"method": "The static pressure at that density, in r²SCAN+rVV10 by our DFT code.", "known_error": "It was within 1.5 GPa of VASP's in 19 films. It depends on the quench, and isn't a prediction of a deposited film's stress.", "gpa": 0.6}, "thermal_conductivity": {"method": "Calculated by the harmonic theory of Allen and Feldman, in r²SCAN+rVV10 without spin, by our plane-wave PAW DFT code. That relaxed the cell's atoms again at its volume, to 0.003 eV/Å, and found its force constants by perturbation theory, at 500 eV and the k-point (¼, ¼, ¼). They were interpolated to 4×4×4 wavevectors, with the long-ranged forces of the Born charges. A mode's diffusivity sums its couplings to the others by the heat flux, and we gave that sum's delta function a Gaussian's standard deviation of 1.8 meV, which is four spacings of the lower half of the modes. The modes have Bose–Einstein statistics, and the structure is frozen at every temperature. Anharmonicity, the long free paths of sound waves, any electrons' heat and a film's interfaces are left out.", "known_error": "It failed its check, and can read far too low. For 17 films of silicon nitride, silicon and carbon at room temperature, it gave a median 0.7 of the measured value, and 0.4 to 1.0 for eight in ten. It told them apart no better than one constant does. Hydrogenated silicon came out at a third of the measured value, and a bulk diamond-like carbon at under a tenth. Three carbon films read 0.8 to 1.5 at room temperature, and 0.4 to 0.9 at 100 K.", "at_300_k_w_per_m_k": 0.874, "along_x_y_and_z_at_300_k_w_per_m_k": [1.04, 0.263, 1.31], "by_temperature_w_per_m_k": {"100 K": 0.363, "150 K": 0.531, "200 K": 0.669, "250 K": 0.782, "300 K": 0.874, "400 K": 1.01, "500 K": 1.1, "600 K": 1.16}}, "dielectric_response": {"method": "Perturbation theory in r²SCAN+rVV10 by our DFT code, on a shifted 2×2×2 mesh, with the ions' part from the harmonic modes at Γ. One soft mode can dominate that part in a cell.", "known_error": "These weren't checked against measurements, and defect levels in a quenched cell's gap can inflate them. In 16 cells the electronic constant was a median 7% above that of a method in VASP, and the static one 11%.", "electronic_dielectric_constant": 4.83, "static_dielectric_constant": 6.56, "mean_born_charges_e": {"B": 1.35, "H": -0.37, "N": -2.29, "Si": 1.17}}, "notes_on_the_results": {"remarks": ["1 of the 6 melts ended with crystallites or stacked layers, and is left out."]}, "run_times": ["r²SCAN+rVV10 relaxation, perturbation theory with a field and Allen–Feldman sums in our DFT code (119 atoms): 752 s on 16 vCPUs (AMD EPYC)."]}